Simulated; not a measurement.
{"formula": "LiV3O8", "space_group": "P2_1/m", "property": "the electronic and static permittivities, Born charges and optical vibrations at Γ", "method": {"name": "the dielectric response, starting from the crystal as relaxed in PBE+D3", "program": "our DFT code", "run_in": "PBE+D3", "as_run": ["Our DFT code calculated the response to a field and the vibrations at Γ by perturbation theory in PBE+D3, for the relaxed crystal."], "by_quantity": ["birefringence: PBE+D3, of the electrons alone, at long wavelengths; in size", "refractive index: PBE+D3, of the electrons alone, at long wavelengths"], "in_general": "Perturbation theory gives the electronic permittivity and, except in most magnets, the Born charges. Where it can't take the ground state's functional, another stands in. Harmonic vibrations give the ions' part. Against measurements, r²SCAN's electronic permittivity was typically 5% off (HSE06's 2%), at worst 31% high or 66% low, and the top frequency 3%. Across 120 crystals, r²SCAN's static permittivity was typically 4% off below 20, and 21% above. Our DFT code gives the electrons' response and force constants. A repeat uses VASP. Our own scripts take slopes where runs give only forces or Berry phases, impose symmetry and sum rules, find the modes, and apply Gonze and Lee's formulas."}, "notes": ["Our DFT code calculated the response to a field and the vibrations at Γ by perturbation theory in PBE+D3, for the relaxed crystal."], "caution": "Some of these results are doubtful; see the notes after them.", "values": {"electronic_permittivity": 5.61, "static_permittivity": null, "refractive_index": 2.368, "birefringence": 0.676, "lowest_optical_vibration_at_Γ_in_cm⁻¹": -40, "highest_vibration_at_Γ_without_the_longitudinal_shift_in_cm⁻¹": 1034, "highest_vibration_at_Γ_with_the_longitudinal_shift_in_cm⁻¹": 1036}, "structure": {"cell": {"a": 6.653, "b": 3.556, "c": 11.759, "beta": 104.4}, "sites": [["Li", "2e", 0.183, 0.25, 0.18], ["V", "2e", 0.6983, 0.25, 0.038], ["V", "2e", 0.7285, 0.25, 0.3072], ["V", "2e", 0.866, 0.25, 0.5808], ["O", "2e", 0.0548, 0.25, 0.4288], ["O", "2e", 0.1814, 0.25, 0.676], ["O", "2e", 0.3922, 0.25, 0.9586], ["O", "2e", 0.5007, 0.25, 0.2197], ["O", "2e", 0.6646, 0.25, 0.4506], ["O", "2e", 0.7583, 0.25, 0.689], ["O", "2e", 0.8265, 0.25, 0.9375], ["O", "2e", 0.8764, 0.25, 0.1731]], "relaxed_in": "PBE+D3", "starting_structure": "a calculated one from the Materials Project"}, "notes_on_the_results": {"notes": ["Electronic permittivity ε∞, with the ions held: 7.03 along b, and from 3.90 to 5.90 in the plane of a and c, with a mean of 5.61. Well below the gap and above the vibrations, the mean gives a refractive index of 2.368, and the birefringence is 0.676.", "Born charges in e, as means over directions, with their range over an element's sites: Li +1.49, V +4.73 to +5.65, O −2.88 to −1.38.", "The static permittivity is too unsure to count as a result. A polar vibration, at 39i cm⁻¹, is too near zero to tell whether the crystal would distort, since for such a vibration a real frequency under 48 cm⁻¹ can't be told from an imaginary one. From the electrons and the real vibrations alone, the static permittivity would be 71.3 along b, and from 7.30 to 31.5 in the plane of a and c, with a mean of 36.7.", "Optical vibrations at Γ, without the longitudinal shift, run from 40i to 1034 cm⁻¹, and number 69. Other imaginary ones lie at 39i cm⁻¹. The lowest one's kinetic energy is 93% Li, and the highest one's 74% O and 26% V. With the field that a long polar wave brings, the highest frequency in any direction is 1036 cm⁻¹."], "on_the_method": {"caveats": ["Other imaginary ones lie at 39i cm⁻¹.", "The static permittivity is too unsure to count as a result. A polar vibration, at 39i cm⁻¹, is too near zero to tell whether the crystal would distort, since for such a vibration a real frequency under 48 cm⁻¹ can't be told from an imaginary one."]}}, "run_times": {"this_calculation": ["Our DFT code, PBE+D3 DFPT Γ-point phonons, permittivity and Born charges with their ground state (24 atoms, 60 k-points, 240-point k-mesh for the field's response in a reduced basis): 10 min on 16 vCPUs (Intel Xeon)."]}}